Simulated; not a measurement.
{"formula": "Mg4TeSe2S", "space_group": "P-4m2", "property": "point defect", "of": {"defect": "Te vacancy"}, "method": {"name": "r²SCAN+rVV10 supercell at one k-point, searched from several starting structures in PBEsol, corrected for its size, and set against HSE06's band edges", "program": "VASP 6.6.1, with our DFT code for the band edges and the permittivity, and pydefect 0.10.1 for the correction", "known_error": "Seven anion vacancies' levels were 0.6 eV from measured ones on average; formation energies were 0.5 eV off for Schottky and Frenkel pairs, nearly all in halides, and a like calculation of neutral oxygen vacancies was 0.8 eV off."}, "notes": ["Charges from +2 to −2 were calculated, in a supercell of 48 atoms whose images lie 9.5 Å apart. There, at one mean-value k-point, away from Γ, VASP relaxed 13 defect structures with PBEsol, and then, with r²SCAN+rVV10, the best at each charge that the defect held. A relaxation stops, often at its first step in the second functional, once it is predicted to gain under 4 meV more in the first or 8 meV in the second, and that gain is counted. One that runs out of steps may have up to 50 meV left. The size correction (after Kumagai and Oba) uses a static permittivity of 6.8 to 6.9 by axis.", "The remaining notes are on the crystal's structure and ground state.", "The gap in r²SCAN+rVV10 is typically 20 to 30% too narrow, by our tests."], "caution": "Some of these results are doubtful; see the notes after them.", "values": {"host_band_gap_eV": 2.86, "stable_charges": [2, 1, 0, -1], "transition_levels": [{"charges": "+2/+1", "above_valence_band_eV": 1.2, "below_conduction_band_eV": 1.67}, {"charges": "+1/0", "above_valence_band_eV": 1.2, "below_conduction_band_eV": 1.66}, {"charges": "0/-1", "above_valence_band_eV": 2.45, "below_conduction_band_eV": 0.42}], "formation_energy_with_fermi_level_at_valence_band_top_eV": {"+2": -1.05, "+1": 0.15, "0": 1.35, "-1": 3.8, "-2": 7.09}, "formation_energy_with_fermi_level_in_mid_gap_eV": 1.35, "growth_for_these_energies": {"favours_the_defect": "most", "chemical_potentials_from_elements_at_0_K_eV": {"Te": -2.06}, "in_equilibrium_with": ["the phases into which the crystal would decompose, in its place", "elemental Mg", "solid MgTe from the Materials Project"]}, "opposite_growth": {"chemical_potentials_from_elements_at_0_K_eV": {"Te": -0.09}, "in_equilibrium_with": ["the phases into which the crystal would decompose, in its place", "solid MgTe from the Materials Project", "solid MgTe₂ from the Materials Project"], "adds_to_formation_energy_eV": 1.97}, "unpaired_electrons": {"+2": 0, "+1": 1, "0": 0, "-1": 1}, "capture_of_a_carrier": {"charge_before": 1, "captures": "electron", "zero_phonon_line_eV": 1.66, "relaxation_energy_eV": 0.9, "mean_phonon_energy_meV": 21, "huang_rhys_factor": 43.2, "classical_barrier_to_nonradiative_capture_eV": 0.16, "emission_peak_if_radiative_eV": 0.76, "emission_width_at_300_K_eV": 0.52}}, "structure": {"cell": {"a": 4.259, "c": 11.794}, "sites": [["Mg", "2g", 0, 0.5, 0.1467], ["Mg", "2g", 0, 0.5, 0.6077], ["Te", "1a", 0, 0, 0], ["Se", "2f", 0.5, 0.5, 0.2702], ["S", "1d", 0, 0, 0.5]], "relaxed_in": "r²SCAN+rVV10", "starting_structure": "a calculated one, made by putting other elements into a structure from the Materials Project or the Crystallography Open Database and relaxing it with the learned potential PET-OMat"}, "ground_state": {"method": "r²SCAN+rVV10", "program": "our DFT code", "energy_above_hull_meV_per_atom": 48, "magnetic_order": "none"}, "notes_on_the_results": {"notes": ["Aligned by the mean electrostatic potential, HSE06's valence-band top lies 0.30 eV below r²SCAN+rVV10's, and its conduction-band bottom 0.03 eV above r²SCAN+rVV10's, whose gap is 2.53 eV with the supercell's settings. These values leave out spin–orbit coupling, which narrows the ground state's gap by 0.05 eV. Unless it is said below, a deep level stays put while those edges move, so its depth changes by that edge's shift.", "At a charge of +2, its 4 nearest Mg (at first 2.74 Å away) move about 0.55 Å outwards. At a charge of +1, with one unpaired electron and 45% of the atoms' spin on two Mg and two Te, its 4 nearest Mg (at first 2.74 Å away) move by up to 0.1 Å outwards and 0.1 Å inwards. At a charge of 0, its 4 nearest Mg (at first 2.74 Å away) move about 0.45 Å inwards. At a charge of −1, with one unpaired electron and 53% of the atoms' spin on four Mg, its 4 nearest Mg (at first 2.74 Å away) move about 0.55 Å inwards.", "These energies put the crystal 48 meV per atom above its competing phases of other formulas, so it is taken as level with them, which narrows the chemical potentials' range or fixes them.", "At a charge of +1 the defect can capture an electron from the conduction-band bottom, which frees 1.66 eV. The atoms then move, by 6.0 amu^½ Å in mass-weighted distance, and give 0.90 eV to phonons, so the emission peaks at 0.76 eV. Of that relaxation, 0.15 eV is the correction for the cell's size, mostly for the ions' polarisation beyond it. The motion and its forces are only those within the cell. By the forces that set off that motion, the phonons' mean energy is 21 meV, and so the Huang–Rhys factor is 43. That makes the band 0.32 eV wide at half its height in the cold, and 0.52 eV at 300 K. The two states' parabolas cross 0.16 eV up, which is the classical barrier to capture without light. Any error in HSE06's gap passes into these energies. Stiff modes rule the phonons' mean energy, so the Huang–Rhys factor is a lower bound. In our tests in GaN, this method's emission peaks were 0.15 to 0.9 eV too low.", "With the Fermi level less than 0.52 eV above the valence-band top its energy is below zero, so it would form until it had pushed the Fermi level back.", "The charge +1 is stable by only 0.01 eV, which is within this method's error, so it may not be stable at all. HSE06 often makes so wide a gap too narrow, by a few tenths of an eV or, in the widest, by over 2 eV, so levels may lie further from one edge or both than is given, and one just inside the true gap may be missed. The edges' error also passes into the formation energies of charged states, and of those with a shallow or localised carrier."]}, "run_times": {"this_property": ["Our DFT code, r²SCAN single point, 2 runs (8 atoms): 8 s (50 k-points) and 14 s (196 k-points) on 4 vCPUs (AMD EPYC).", "Our DFT code, r²SCAN single point with band energies, 2 runs (8 atoms, 50 k-points): 8 s (bands at 11 k-points) and 14 s (bands at 41 k-points) on 4 vCPUs (AMD EPYC).", "Our DFT code, HSE06 single point with band energies (8 atoms, 50 k-points, bands at 3 k-points): 52 s on 16 vCPUs (AMD EPYC).", "Our DFT code, r²SCAN single point with band energies (8 atoms, 147 k-points, bands at 4 k-points): 11 s on 4 vCPUs (AMD EPYC).", "Our DFT code, r²SCAN DFPT Γ-point phonons, permittivity and Born charges with their ground state (8 atoms, 100 k-points, further k-points of its own for the field's response): 35 s on 16 vCPUs (AMD EPYC).", "pydefect, finite-size charge corrections, 15 runs: 1 to 3 s each on 4 vCPUs (AMD EPYC), summing to 31 s.", "Its runs, timed or not, include those on the perfect crystal, and any on an element, but not those behind its hull of competing phases."]}}